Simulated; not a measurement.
{"fragment": "SiH2I", "formula": "SiH2I", "covered_by": "I*, 8 in the cell, or 5.9 a nm²", "face": "C54-TiSi₂(111)", "about": "Part of a network of reactions for the thermal atomic layer deposition of TiSi2 on itself. The slab was cut from the crystal at rev-vdW-DF2's lattice (a = 4.805, b = 8.267, c = 8.541 Å), and is 6.9 Å thick, with its lowest 42% of atoms held and Si outermost. In rev-vdW-DF2 it had the lowest surface energy of 26 endings of 9 low-index faces that aren't polar, each in its smallest cell, at chemical potentials midway between those of the film's equilibria with its two neighbouring solids. In rev-vdW-DF2's tests of this slab with Cl, CO and an adatom, a finer k-mesh than the energies' moved an energy of adsorption by up to 0.01 eV (1.1%), a wider cell (where the site was the same) by 0.006 eV (0.5%), and more held layers by 0.04 eV (3.5%), where the percentages are of those energies' mean size. The film is taken to be this form of the crystal, though it may grow in another, or be amorphous.", "method": "Plane-wave PAW DFT in our DFT code. rev-vdW-DF2 made the structures and vibrations, from starts that learned potentials proposed, and r²SCAN+rVV10, optB88-vdW and RPBE are single points on those structures. optB88-vdW is close kin to rev-vdW-DF2, so their agreement shows little. RPBE has no dispersion, so it binds large fragments too weakly, to the slab and to each other. A star marks what is adsorbed. Energies are electronic, with no zero-point energy unless they say so. PET-MAD ran with D3 dispersion. The slab is Ti24Si48, with its lowest 30 atoms held, in a cell of 1.36 nm² by 25 Å, with a dipole correction. Its k-mesh is 2×2 shifted for structures and 3×3 for energies, which are extrapolated from a Gaussian smearing of 0.2 eV. Each energy had a search for lower electronic states. rev-vdW-DF2's also tested for a magnet, and the other methods have spin only where it found one. In a bond or a structure the slab's atoms are marked (s) and the layer's (l), and z is from the slab's highest atom under the layer alone. Atoms count as bonded within 1.22 times the sum of their covalent radii plus 0.1 Å, and hollows of different stacking aren't told apart. Wavenumbers are with the slab held still, so by the reduced mass the stretch of a bond to one of its atoms is too low, by up to about half where that atom is much the lighter. The layer is held still too, so the stretch of a heavy atom's bond to one of its light atoms can be several times too low. The layer's copies are spectators, and whatever the equation names is added to them. Every structure has that same count, which stay whole on the slab but are arranged anew, and its energy is taken against the layer alone, as its own search arranged it, which needn't be the lowest way. What is added can squeeze the spectators into the rest of a small cell, which can cost more than on a wide face at this coverage. Only a metal atom that is added, bare or in a complex, may bond to spectators, and not if one of its ligands is their like. Any other bond to one counts as another species, and so as another step. Whether such a layer would form, or last at a process's temperature, isn't tested here.", "the_layer_alone_in_rev-vdW-DF2": {"copies_by_their_bonds": {"I to 1 Si and 1 Ti": 6, "I to 1 Si": 2}}, "known_errors": ["Against 9 binding energies of H, O and small molecules on Ru, Rh and Ir, derived from measurements, the mean absolute error was 0.33 eV (29% of the mean size) in rev-vdW-DF2, 0.49 (43%) in r²SCAN+rVV10, 0.33 (29%) in optB88-vdW and 0.29 (25%) in RPBE. In rev-vdW-DF2, all of them were too strong. RPBE's error is mostly that of NH₃ and two alkanes, which it binds too weakly or not at all. In rev-vdW-DF2, 7 differences between them of over 0.2 eV (0.61 on average) were 25% off, and 100% had the right sign. So rev-vdW-DF2 missed our pass mark (0.2 eV and 25%, with differences under 50% off and 85% right in sign). Trends between faces are barely tested. No measured case had a halogen, a precursor or a large ligand, or was on Mo or a compound.", "That check is of clean faces. Among spectators only two values were checked, water's binding among O on Ru and CO's barrier to burning among O on Rh (with 0.44 of a layer, against the measured 0.5), and the mean absolute error was 0.18 eV (20% of the mean size) in rev-vdW-DF2, 0.33 (37%) in r²SCAN+rVV10, 0.18 (21%) in optB88-vdW and 0.27 (30%) in RPBE. These are too few for a pass.", "A lower arrangement may exist. A fragment that is no step's reactant has seldom had such a start.", "Of 161 random states and tops on covered faces, a search twice as long from another seed found one lower by over 0.1 eV for 29 (18%), by 1.12 eV at most, and only a higher one for 25. It found one for 1 of the 2 that had none.", "In 14 random cases with no spin in the narrower cells, VASP's r²SCAN+rVV10 gave the saddles' heights over their two ends within 0.008 eV of this program's on average (1.0% of their mean size), and 0.04 eV at worst."], "search": "The learned potential PET-MAD relaxed 124 starts, and then 64 changes to the lowest. Some were set aside, as it bonded to a spectator (21 starts); a spectator rose out of contact with the slab (17 starts); it broke up (6 starts); one of the slab's atoms left its site (5 starts). Another learned potential relaxed the lowest again. DFT relaxed 5 of the proposed structures.", "reaction": "SiH4(g) + HI(g) → SiH2I* + 1.5 H2(g)", "its_energy_eV": {"covered": {"rev-vdW-DF2": -0.84, "r²SCAN+rVV10": -0.8, "optB88-vdW": -0.87, "RPBE": 0.24, "range": "1.11 eV, 161% of their mean size (0.07 eV without RPBE)", "signs": "differ, but only by RPBE's"}, "clean": {"rev-vdW-DF2": -1.49, "r²SCAN+rVV10": -1.47, "optB88-vdW": -1.46, "RPBE": -0.79}}, "rise_from_the_clean_face_eV": {"rev-vdW-DF2": 0.65, "r²SCAN+rVV10": 0.67, "optB88-vdW": 0.59, "RPBE": 1.03, "range": "0.44 eV, 60% of their mean size (0.08 eV without RPBE)", "signs": "agree"}, "in_rev-vdW-DF2": {"bonded": "Si to 1 Si", "bonded_on_the_clean_face": "Si to 1 Si and 1 Ti; I to 1 Si", "bonds_to_the_slab_Å": {"Si1–Si(s)": [2.4]}, "own_bonds_Å": {"Si1–H2": 1.5, "Si1–H3": 1.49, "Si1–I4": 2.48}, "bader_charge_e": 0.01, "bader_charges_e": {"Si1": 1.76, "H2": -0.62, "H3": -0.64, "I4": -0.49}, "work_function_eV": {"the_layer_alone": 4.99, "with_it": 5.04}, "wavenumbers_cm-1": "21 30 53 93 235 345 406 623 698 853 2110 2157", "to_the_nearest_spectators_Å": ["H2–I(l) 2.97", "H3–I(l) 3.12", "H3–I(l) 3.31"], "structure_Å": "Si1 0.00 0.00 1.81; H2 -1.48 -0.15 2.01; H3 0.35 1.44 1.66; I4 1.02 -0.73 3.95; Si(s) 0.44 -1.14 -0.26; I(l) -4.40 0.12 1.59; I(l) -1.52 3.93 1.58; I(l) 2.37 3.96 2.42"}, "run_times": ["a search for a fragment's layers with the learned potential PET-MAD (90 atoms): 1,979 s on 16 vCPUs (AMD EPYC).", "anneals by molecular dynamics, and relaxations with a learned potential, and not DFT (80 atoms): 102 s on one shared H100.", "relaxations with a learned potential, and not DFT, 2 runs (80 to 84 atoms): 1 to 2 s each on one shared H100.", "rev-vdW-DF2 relaxation of a slab in our DFT code, 10 runs (80 to 84 atoms): 59 to 206 s each on 16 vCPUs (AMD EPYC, Intel Xeon).", "rev-vdW-DF2 single point on a slab in our DFT code, with a search for lower electronic states, 5 runs (80 to 84 atoms): 37 to 525 s each on 16 vCPUs (AMD EPYC, Intel Xeon).", "a search for a fragment's poses with the learned potential PET-MAD (76 atoms): 209 s on 16 vCPUs (AMD EPYC).", "a search for a fragment's poses among spectators with the learned potential PET-MAD (84 atoms): 458 s on 16 vCPUs (AMD EPYC).", "r²SCAN+rVV10 single point on a slab in our DFT code, with a search for lower electronic states, 2 runs (80 to 84 atoms): 114 to 123 s each on 16 vCPUs (AMD EPYC).", "optB88-vdW single point on a slab in our DFT code, with a search for lower electronic states, 2 runs (80 to 84 atoms): 45 s each on 16 vCPUs (AMD EPYC).", "RPBE single point on a slab in our DFT code, with a search for lower electronic states, 2 runs (80 to 84 atoms): 40 to 76 s each on 16 vCPUs (Intel Xeon).", "rev-vdW-DF2 force constants of an adsorbate by finite differences in our DFT code (84 atoms): 637 s on 16 vCPUs (Intel Xeon)."]}